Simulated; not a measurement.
{"defect": "Si in place of Al", "place": "0.8 Å into the amorphous Al₂O₃ from interface 1, amorphous InGaZn₄O₇ under amorphous Al₂O₃", "stack": "amorphous Al₂O₃ on amorphous InGaZn₄O₇", "series": ["Si on the Al site of amorphous Al₂O₃ in a stack of amorphous Al₂O₃ on amorphous InGaZn₄O₇, by its depth at interface 1, amorphous InGaZn₄O₇ under amorphous Al₂O₃"], "model": "The clean cell has 273 atoms and is 11.0 × 11.0 Å in the plane. It repeats 14 Å of amorphous InGaZn₄O₇ and 11 Å of amorphous Al₂O₃, with no vacuum. The periodic stack has 14 Å of amorphous InGaZn₄O₇ and 11 Å of amorphous Al₂O₃, with two abrupt interfaces and no hydrogen. Both glasses were melted and quenched together, with walls to keep their cations from mixing, on the learned potential NEP89, and then annealed on the learned potential PET-MAD, while a restraint kept the layers from polarising along the normal. This one was chosen from 10 that r²SCAN relaxed, by their energies, gaps, built-in fields and odd coordinations. r²SCAN aged it by keeping whichever of 490 local disturbances lowered it, and relaxed its atoms and its period at a fixed area. The disorder of so small a cell leaves a built-in field of about 0.6 V/nm in the amorphous Al₂O₃, in r²SCAN. It is one model of many possible local structures.", "method": "Plane-wave PAW DFT in our DFT code, with waves that fade out about a cutoff of 510 eV and end at 561, the one k-point (¼, ¼, ¼) and 0.01 eV of Gaussian smearing. The meta-GGA r²SCAN and the screened hybrid HSE06 each relaxed all the atoms, at a fixed lattice. The learned potential PET-MAD, which knows no charge, relaxed 48 starts near this site and proposed 14 forms. Rough neutral single points, and then the relaxed states' orbitals, suggested which charges could be stable with the Fermi level between about -0.1 and 4.1 eV on HSE06's scale below. No charge past ±4 was tried, nor past ±2 in a cell that differs from the clean one only by an O atom or an added H. r²SCAN relaxed the likeliest forms, and some that were built by rule, with the charge +1 or 0. In each charge that it held, it also relaxed any new form among the lowest two that another learned potential found from those forms and 32 or more distortions. That search had two rounds, whose starts and forms are counted together, repeats included. The second had more and other distortions, and handed up to twice as many forms to r²SCAN. HSE06 relaxed the lowest of them and further starts, with the charge +1 or 0. Each charge's lowest state was then solved again, in every functional, with a free spin and a search for lower electronic states. A charge counts only if it stays at the defect. Its periodic images are removed by this study's own solution of Komsa and Pasquarello's model, with a Gaussian charge and a fitted dipole between layers of calculated permittivity, lined up at the far atoms. As a check, HSE06 relaxed each state again in a cell of twice the area, without that search. A layer's band edges are calculated apart, in the same functional on a k-mesh, and lined up by the potential at its inner atoms. They are the bulk material's, and lack a thin layer's confinement, though a monolayer's are those of the lone sheet. A crystal's have r²SCAN's shift from spin–orbit coupling, which nothing else has, and a glass's lie in the tails of its bands. No energy has vibrations or temperature.", "known_errors": "Against 10 measured levels of dangling bonds at Si and SiC under SiO₂, HSE06 was 0.58 eV off on average (28% of the gap). That failed our check, as it did no better between like cases than predicting no change. On Si its +1/0 levels were on average 0.31 eV too low (28%), and its 0/−1 levels 0.13 eV too high (12%). On SiC those of a C adatom over a second-layer C, which may not be the measured centre, were 2.01 eV too high (62%). Against 46 measured levels of main-group defects in bulk crystals, placed in the middle of such stacks' channels, HSE06 gave a value for 43, and was 0.13 eV off on average (7% of the gap). That missed our marks, but beat predicting no change between like cases. Against 24 measured levels of transition metals placed likewise, HSE06 was 0.18 eV off on average (13% of the gap). That passed our check. Against 9 measured levels in insulators, which are less surely assigned, HSE06 gave a value for 7, and was 0.54 eV off on average (8% of the insulator's calculated gap), mostly too low. That missed our marks, but beat predicting no change between like cases. Against 36 measured valence offsets at insulators, HSE06 was 0.73 eV off on average (36% of their size), mostly too low. That missed our marks, but beat predicting no change between like cases. HSE06's isotropic hyperfine couplings were a median of 22% from 9 measured ones. That missed our marks, but beat predicting no change between like cases. A 4×4 k-mesh moved r²SCAN's formation energies of seven defects by up to 0.03 eV (about 1%) in a stack on Si that is 12 Å wide, and a Si vacancy's by 0.18 eV (about 5%) in one of 11 Å. The search for forms had one round unless the method says two, and it can miss a lower one, above all in a glass. After one round, a harder search put some charge over 0.1 eV lower in r²SCAN in 18 of 70 random defects, by 0.55 eV on average (19% of those formation energies) and up to 1.3. After two, a third round did so in 8 of 50 others, by 0.47 eV on average (23% of those formation energies) and up to 1.0. A state with fewer than two unpaired electrons had our DFT code's light search for lower electronic states, and its standard one lowered none of 180 such states. In 139 defects, VASP's r²SCAN levels on the same structures differed by 0.02 eV on average (0.8% of the first layer's HSE06 gap).", "notes": ["None of the other charges that were tried gave HSE06 a deep level in that range. This cell can't show a shallow level.", "The defect may have further levels in its own layer's wider gap, since a charge whose orbital lies in the bands of amorphous InGaZn₄O₇ can't be kept on it here.", "In HSE06 the valence band of amorphous Al₂O₃ reaches into the gap of amorphous InGaZn₄O₇, to 0.10 eV, so a level or a Fermi level under that lies in that band."], "conventions": "Edges, levels and orbitals count from each functional's own valence edge of amorphous InGaZn₄O₇, where that layer comes nearest to the defect. A formation energy has the Fermi level there, and exchanges atoms with Si and fcc Al. A solid element has its r²SCAN structure, a dense k-mesh, and no spin unless it's Cr, Mn, Fe, Co or Ni. A hybrid's energy for a metal is a doubtful zero, as the program often warned there of an unstable state, and its search lowered Co and Ni by 0.1 to 0.3 eV an atom. Atoms keep their numbers in the clean stack. The near atoms' places count from the defect's centre, with z across the layers. Each is at its periodic image nearest that, so a bond may cross the cell's edge. An IAO charge is an atom's charge in our DFT code's intrinsic atomic orbitals.", "the_site_in_the_clean_stack_in_HSE06": {"atoms": [{"atom": "Al163", "bonds_angstrom": ["O 1.751", "O 1.755", "O 1.768", "O 1.839"], "bond_angles_degrees": [101.1, 108.8, 109.9, 110.1, 111.2, 115.4], "iao_charge": 1.3}]}, "band_edges_eV": {"HSE06": {"amorphous InGaZn₄O₇": {"valence": 0.0, "conduction": 2.47}, "amorphous Al₂O₃": {"valence": 0.1, "conduction": 5.54}}, "HISS": {"amorphous InGaZn₄O₇": {"valence": 0.0, "conduction": 3.4}, "amorphous Al₂O₃": {"valence": 0.02, "conduction": 6.53}}, "TASK": {"amorphous InGaZn₄O₇": {"valence": 0.0, "conduction": 2.25}, "amorphous Al₂O₃": {"valence": -0.03, "conduction": 6.09}}, "r²SCAN": {"amorphous InGaZn₄O₇": {"valence": 0.0, "conduction": 1.32}, "amorphous Al₂O₃": {"valence": 0.06, "conduction": 4.43}}}, "lowest held charges as the Fermi level rises through the gap of amorphous InGaZn₄O₇": {"HSE06": ["+1"], "HISS": ["+1"], "TASK": ["+1"], "r²SCAN": ["+1"]}, "charge_states": [{"charge": "+1", "formation_energy_eV": {"HSE06": -1.89, "HISS": -2.4, "r²SCAN": -0.88}, "in_HSE06": {"net_spin_moment_mu_B": 0, "atoms": [{"atom": "Si274", "bonds_angstrom": {"O257": 1.589, "O94": 1.644, "O245": 1.644, "O116": 1.709}, "bond_angles_degrees": [103.0, 105.5, 109.4, 111.5, 112.5, 114.8], "iao_charge": 1.75}, {"atom": "Al149", "bonds_angstrom": {"O262": 1.742, "O232": 1.749, "O216": 1.762, "O228": 1.772}, "bond_angles_degrees": [90.4, 98.4, 102.3, 103.7, 107.8, 149.9], "iao_charge": 1.35, "iao_charge_in_the_clean_stack": 1.3}, {"atom": "O257", "bonds_angstrom": {"Si274": 1.589, "Al161": 1.766}, "bond_angles_degrees": [130.3], "iao_charge": -0.91, "iao_charge_in_the_clean_stack": -0.91}], "new_bonds_angstrom": {"O94–Si274": 1.64, "O116–Si274": 1.71, "O245–Si274": 1.64, "O257–Si274": 1.59}, "broken_bonds_angstrom": {"Al149–O257": 2.92}, "largest_move_of_a_host_atom_angstrom": {"within 5 Å": 0.45, "beyond": 0.19}, "included_correction_for_periodic_images_eV": 0.08, "near_atoms_angstrom": {"Si274": [0.0, 0.0, 0.0], "O257": [0.27, -0.25, 1.55], "O94": [-1.48, 0.69, -0.19], "O245": [0.15, -1.37, -0.89], "O116": [1.31, 0.96, -0.55], "Zn61": [1.93, -1.19, -1.92], "Al161": [-0.86, -0.35, 2.9], "Al180": [2.94, 0.7, 0.41], "Zn48": [-2.83, -0.46, -1.24], "Al146": [-0.83, -2.96, -0.81], "Al185": [1.27, 2.54, -1.49], "Al157": [-2.42, 2.01, 0.65], "O96": [-1.63, -0.24, -2.85], "O234": [-2.44, -0.82, 2.13], "O101": [-1.02, -3.1, 1.1], "O269": [-2.58, -2.29, -0.62], "O239": [3.45, -0.72, -0.74], "O228": [1.53, -3.37, 1.26], "Al149": [0.84, -2.82, 2.79], "O262": [-0.27, -1.81, 3.67], "O232": [2.33, -2.59, 3.68], "O216": [0.26, -4.45, 3.13]}}, "change of HSE06's formation energy in a cell of twice the area, eV": 0.05, "higher_forms_without_the_electronic_search": {"r²SCAN": [{"eV_higher": 1.35, "net_spin_moment_mu_B": 0, "new_bonds_angstrom": {"In15–O203": 2.36, "Zn34–O143": 2.26, "Zn48–O87": 1.98, "Zn62–O258": 2.21, "O94–Si274": 1.62, "O96–Si274": 1.67, "O114–Al166": 1.99, "O116–Si274": 1.66, "Al166–O211": 2.09, "Al180–O257": 1.76, "O245–Si274": 1.61}, "broken_bonds_angstrom": {"Zn48–O96": 3.23, "Zn62–O239": 3.5, "O114–Al180": 3.08, "O116–Al180": 2.35, "Al168–O222": 2.94}}]}}], "to_add_to_HSE06's_formation_energies_eV": {"with Al from amorphous Al₂O₃ that is in equilibrium with the element O": -7.49}, "charges_tried_and_not_held": {"HSE06": {"0": "an electron lay in the stack's own empty states, wholly or in part"}, "r²SCAN": {"0": "an electron lay in the stack's own empty states, wholly or in part"}}, "agreement_of_the_functionals": {"formation_energies_of_one_sign": "1 of 1"}, "run_times": ["r²SCAN relaxation in our DFT code (273 atoms): 41 s on 16 vCPUs (AMD EPYC).", "search of the defect's forms with the learned potential PET-MAD, 2 runs (273 atoms): 309 to 352 s each on 16 vCPUs (AMD EPYC).", "r²SCAN single point with a search for lower states in our DFT code (273 atoms): 156 s on 16 vCPUs (AMD EPYC).", "r²SCAN rough single points on the proposed forms in our DFT code, 4 runs (273 atoms): 124 to 171 s each on 16 vCPUs (AMD EPYC 9755, Intel Xeon 6975P-C).", "r²SCAN relaxation in our DFT code, 8 runs (273 atoms): 12 to 28 s each on one H100.", "relaxations with a learned potential, and not DFT, 2 runs (273 atoms): 13 to 16 s each on one shared H100.", "r²SCAN single point with a search for lower states in our DFT code (273 atoms): 13 s on one H100.", "HSE06 relaxation in our DFT code (273 atoms): 400 s on 16 vCPUs (AMD EPYC).", "HSE06 single point with a search for lower states in our DFT code (273 atoms): 607 s on 32 vCPUs (AMD EPYC).", "HSE06 relaxation in our DFT code, 3 runs (273 to 546 atoms): 22 to 60 s each on one H100.", "HSE06 single point with a search for lower states in our DFT code (273 atoms): 41 s on one H100.", "HISS single point with a search for lower states in our DFT code (273 atoms): 56 s on one H100.", "HISS single point with a search for lower states in our DFT code (273 atoms): 625 s on 32 vCPUs (AMD EPYC).", "TASK single point with a search for lower states in our DFT code (273 atoms): 13 s on one H100.", "TASK single point with a search for lower states in our DFT code (273 atoms): 135 s on 16 vCPUs (AMD EPYC).", "HSE06 relaxation in our DFT code (546 atoms): 30 s on one H200."]}